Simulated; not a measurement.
{"film": "amorphous In–Ga–Zn oxide (In:Ga:Zn = 3:1:1)", "defect": "one H in an oxygen vacancy", "method": "Plane-wave PAW DFT in VASP 6.6.1, with the potentials In_d, Ga_d_GW, Zn, O and H, at 450 eV, in a periodic amorphous cell of about 72 metal atoms, made self-consistent at the one k-point (¼, ¼, ¼). Each run begins with a rough one in PBEsol, which in a charged cell gives a BRMIX warning, as it starts from neutral atoms. Every run is a single point at a structure that r²SCAN relaxed in our DFT code, in a cell that a learned potential had quenched. A defect's structure is a minimum from a search about one site. It needn't be the lowest there, nor its charge the stable one. The cell has one defect for about 100 O, and a uniform background cancels any charge. Its O are matched to the perfect film's by the least movement, which also names any vacant site, and a distance from the defect is from the nearest of that site and its H. r²SCAN and LAK are meta-GGAs, and HSE06 is a screened hybrid. A shift is a core electron's binding energy, as XPS sees it, less its element's mean in the perfect cell. An initial-state shift has no hole, and is that of the depth of r²SCAN's 1s level, for the metals too. A shift with the hole comes from the cost in total energy of taking an electron from one atom's O 1s, In 3d, Ga 2p or Zn 2p shell and out of the cell, while the valence electrons relax, without spin, and the atoms and the other core electrons are held. That cost less the 1s level's depth is set against its mean over eight O, or two atoms of that metal, drawn at random from the perfect cell, and the difference is added to the initial-state shift. A defect's cell is aligned with the perfect one on the levels of the half of the atoms that lie furthest from the defect. The atoms described are any hydroxyl's O, the nearest metal to any H on metal and, where electrons are trapped, the nearby metal or pair of metals whose spheres gain most s electrons in r²SCAN. Beside an H, those must also match the metals that hold the electrons in our DFT code. If that leaves no O or no metal, the most changed one is added, which is that within 4 Å whose 1s level the defect moves most, up or down. In, Ga and Zn count as bonded to O within 2.65, 2.35 and 2.5 Å, and to H within 2.45, 2.2 and 2.25, and H to O within 1.3.", "film's_making": "The film is modelled by 8 cubic, periodic and stoichiometric cells of 168 atoms, with no surface and no hydrogen of their own. A learned potential cooled each from a melt, at 10 K/ps from 1,900 to 700 K, at no pressure. r²SCAN relaxed the cells to zero pressure, though a cube keeps a shear stress of about 1 GPa, and aged them: it put a vacancy (neutral, and +2) or a proton at each O, or a hydride beside each metal atom, relaxed, undid that and relaxed again, and kept any form that was over 0.04 eV lower with no O–O or metal–metal bond. A wider search can still find lower ones. A sputtered or ALD film isn't made so, and its structure may differ.", "known_errors": "An initial-state shift can have the wrong sign beside a defect: in our first 450 or so defects, r²SCAN's hole added 0.4 to 1.0 eV at a hydroxyl, and took 0.3 to 1.0 eV from a metal with trapped electrons, 0.2 ± 0.1 from a hydride's metal and 0.1 ± 0.2 from an O beside a vacancy. Beside a charged defect that was alone, with no free carriers, the shifts would be roughly 0.2 eV higher for each positive charge and lower for each negative one, which can be 100% of them, and that isn't added. The few drawn atoms leave the zero of the shifts with a hole unsure by about 0.04 eV, or 8% of a shift of 0.5 eV. In five defects' cells, a cutoff of 600 eV or four k-points moved r²SCAN's shifts by at most 0.01 eV, or 2% of their mean size. Between gases, such shifts were within about 5% of those of PySCF with all electrons, though each metal had only two or three gases. No larger cell was tried, and no second code has repeated a film.", "lab_check": "Against hydroxyls' measured O 1s shifts in eight crystalline hydroxides and oxyhydroxides, r²SCAN's were 14% (0.16 eV) off on average, mostly too small, which passes our bar of 25%. LAK's and HSE06's were 12% off. In amorphous InGaZnO₄, ZnGa₂O₄ and ZnAl₂O₄, seven separations of O 1s from a metal's line, less the same in that metal's own oxide, were 92% (0.23 eV) off in r²SCAN, which misses that bar, though the sources themselves scatter by 0.1 to 0.3 eV. The shifts of metal–metal bonds in GaSe and InSe had the right sign and were 33% too small, but are too few for a test. No shift at a vacancy or a hydride was checked.", "series": "XPS shifts: single H atoms in oxygen vacancies in amorphous In–Ga–Zn oxide (In:Ga:Zn = 3:1:1)", "cell": {"name": "cell 3, site 118", "atoms_with_no_defect": "In42 Ga14 Zn14 O98", "side_Å": 13.0, "film's_density_g/cm³": 6.27}, "charge": "−1", "hydrogen_is": "H on metal", "metals_about_the_vacant_site_in_the_perfect_film": "In2Zn2", "atoms_within_4_Å_of_the_defect_or_described_below,_by_their_numbers_in_this_cell,_xyz_in_Å": "the vacant site: -0.66 0.02 0.12; H 167: 0.00 0.00 0.00; Zn 59: 0.75 0.47 1.40; In 41: 0.81 -1.61 -0.89; In 22: -2.87 0.53 -0.28; Ga 43: -0.94 1.80 -1.57; O 156: -1.11 -2.43 0.25; Zn 65: -1.41 -1.48 2.06; O 114: 2.05 -1.45 0.87; O 83: -0.08 2.84 -0.24; O 92: 2.46 1.32 0.83; O 121: 0.17 -0.69 2.87; O 149: 0.36 1.18 -2.72; O 147: -3.07 -0.40 1.85; O 101: 2.42 -0.48 -1.77; O 129: -0.61 -1.77 -2.48; Ga 46: -2.02 -2.46 -1.40; O 138: 0.20 2.12 2.41; O 87: -2.68 2.29 1.32; O 130: -3.31 -1.19 -1.43; Ga 42: -0.99 3.07 1.41; Ga 45: 1.77 2.87 0.04; Ga 51: 2.18 1.15 -2.62; In 19: 3.73 -0.44 -0.15; O 111: 1.18 -3.72 -0.59", "about_this_form": ["A wider search in r²SCAN has since found a lower form at this site and charge.", "In r²SCAN this form's highest filled level lies over the conduction edge or within 0.3 eV of it, so in a larger cell the band may take its electrons.", "The perfect film here is a lower form of the cell, to which the search for this defect led, though the drawn atoms are the first form's.", "Its H is bonded as at charge +1, and metals nearby trap the two further electrons. Except in Ga-rich films with no In, such forms nearly always lie over their site's form at +1 in HSE06, even with the Fermi level at the conduction edge."], "atoms": [{"line": "O 1s of atom 87", "is": "the most changed O within 4 Å", "neighbours_(and_how_many_O_each_metal_has)": "Ga at 1.86 Å (4 O), In at 2.14 Å (6 O), In at 2.19 Å (6 O), In at 2.39 Å (4 O)", "from_the_defect_Å": 3.27, "in_the_perfect_film": "Ga at 1.87 Å (4 O), In at 2.17 Å (5 O), In at 2.22 Å (6 O), In at 2.25 Å (6 O)", "moved_from_there_Å": 0.2, "initial-state_shift_in_r²SCAN_eV": 0.34, "of_which_the_change_from_the_perfect_film_eV": -0.34, "shift_with_the_hole_eV": {"r²SCAN": 0.32, "LAK": 0.33, "HSE06": 0.32}}, {"line": "Zn 2p of atom 59", "is": "the nearest metal to an H on metal", "neighbours": "O at 1.96, 1.99, 2.01 and 2.38 Å; H at 1.66 Å; nearest metal Ga at 2.94 Å", "from_the_defect_Å": 1.66, "in_the_perfect_film": "O at 1.96, 1.97, 1.99, 2.01 and 2.41 Å; nearest metal Zn at 2.88 Å", "moved_from_there_Å": 0.12, "initial-state_shift_in_r²SCAN_eV": 0.23, "of_which_the_change_from_the_perfect_film_eV": 0.63, "shift_with_the_hole_eV": {"r²SCAN": -0.04, "LAK": -0.06, "HSE06": -0.08}}, {"line": "In 3d of atom 22", "is": "a metal with a share of the trapped electrons", "neighbours": "O at 2.12, 2.16, 2.33 and 2.39 Å; nearest metal Ga at 2.64 Å", "from_the_defect_Å": 2.3, "in_the_perfect_film": "O at 2.07, 2.13, 2.17, 2.21 and 2.31 Å; nearest metal Zn at 3.16 Å", "moved_from_there_Å": 0.19, "s_electrons_gained_in_r²SCAN": 0.17, "initial-state_shift_in_r²SCAN_eV": 0.29, "of_which_the_change_from_the_perfect_film_eV": -0.09, "shift_with_the_hole_eV": {"r²SCAN": -0.11, "LAK": -0.12, "HSE06": -0.13}}, {"line": "Ga 2p of atom 43", "is": "a metal with a share of the trapped electrons", "neighbours": "O at 1.83, 1.85 and 1.90 Å; nearest metal In at 2.64 Å", "from_the_defect_Å": 2.47, "in_the_perfect_film": "O at 1.81, 1.84, 1.86 and 1.87 Å; nearest metal Zn at 2.88 Å", "moved_from_there_Å": 1.25, "s_electrons_gained_in_r²SCAN": 0.07, "initial-state_shift_in_r²SCAN_eV": -0.06, "of_which_the_change_from_the_perfect_film_eV": -0.17, "shift_with_the_hole_eV": {"r²SCAN": -0.53, "LAK": -0.62, "HSE06": -0.55}}], "other_atoms_within_4_Å": {"columns": "the atom (and its neighbours), its distance from the defect in Å, its initial-state shift in r²SCAN, and the change in that from the perfect film, in eV", "rows": ["In 41 (5 O and 1 H, was 6 O) 2.01 0.17 0.33", "O 156 (In2GaZn) 2.50 0.39 0.26", "Zn 65 (4 O, was 5 O) 2.56 0.24 0.34", "O 114 (In4Zn) 2.66 -0.53 0.01", "O 83 (Ga3) 2.86 0.53 -0.20", "O 92 (In2GaZn) 2.91 0.15 -0.05", "O 121 (InZn3) 2.96 0.13 0.25", "O 149 (Ga2Zn) 2.99 0.03 -0.13", "O 147 (In2GaZn) 2.99 0.85 0.18", "O 101 (In2Ga) 3.04 -0.06 0.15", "O 129 (In2GaZn) 3.11 0.26 0.05", "Ga 46 (4 O) 3.21 0.10 -0.04", "O 138 (InGaZn) 3.21 -0.24 -0.04", "O 130 (InGaZn) 3.30 -0.10 -0.24", "Ga 42 (4 O) 3.33 -0.14 -0.14", "Ga 45 (4 O) 3.37 0.04 -0.05", "Ga 51 (4 O) 3.59 0.10 0.09", "In 19 (6 O) 3.75 -0.39 -0.02", "O 111 (In3Ga, was In2Ga) 3.95 -0.24 0.26"]}, "initial-state_shifts_in_r²SCAN_of_the_cell's_97_O": {"mean_change_from_the_perfect_film_of_the_13_within_4_Å_eV": 0.01, "greatest_eV": {"here": 0.9, "at_the_same_sites_in_the_perfect_film": 0.98}, "number_over_+0.8_eV": {"here": 3, "at_the_same_sites_in_the_perfect_film": 2}}, "rough_addition_to_the_shifts_beside_the_defect_if_it_were_alone,_with_no_background_or_free_carriers,_as_a_point_charge_in_the_film's_calculated_static_permittivity_eV": -0.19, "mean_seconds_for_one_hole_on_16_vCPUs,_with_the_last_two_starting_from_r²SCAN's_orbitals": {"the start in PBEsol": 283, "r²SCAN": 490, "LAK": 644, "HSE06": 2886}, "run_times": ["r²SCAN ground state, with core levels and field gradients, in VASP, 2 runs (168 atoms): 471 to 845 s each on 16 vCPUs (AMD EPYC, Intel Xeon).", "single points with a core hole in r²SCAN, then LAK, then HSE06, in VASP, 4 runs (168 atoms): 4,010 to 4,876 s each on 16 vCPUs (AMD EPYC, Intel Xeon).", "LAK ground state, with core levels and field gradients, in VASP (168 atoms): 792 s on 16 vCPUs (AMD EPYC).", "HSE06 ground state, with core levels and field gradients, in VASP (168 atoms): 2,879 s on 16 vCPUs (AMD EPYC)."]}